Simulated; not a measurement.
{"formula": "PdCu6Ge2", "space_group": "Immm", "property": "Bader charges", "method": {"name": "r²SCAN, with Bader's analysis of the density", "program": "our DFT code", "known_error": "In our tests on over 100 crystals, our DFT code's and VASP's mean charges of an element differed by 0.01 e in the median, and by about 0.3 e at most, in perchlorates, where our DFT code's match a calculation with all the electrons."}, "notes": ["Sites are numbered by element in the order of the structure's list, and are given only where an element's atoms differ by 0.05 e or more.", "A Bader charge is not an oxidation state: in a salt it's usually smaller, and in an alloy it also counts how the atoms share the space.", "Our own script averages the atoms' charges, and gives any maximum of the density on a bond between two like atoms of a non-metal or metalloid to those atoms.", "Electrons between the atoms, as in an electride, count as an atom's unless the density has a maximum there."], "values": {"mean_charges_e": {"Pd": -0.36, "Cu": 0.06, "Ge": 0.0}, "charges_of_unlike_sites_e": {"Cu1": 0.1, "Cu2": 0.04}, "mean_basin_volumes_Å3": {"Pd": 16.3, "Cu": 11.9, "Ge": 15.8}}, "structure": {"cell": {"a": 4.017, "b": 4.935, "c": 12.012}, "sites": [["Pd", "2a", 0, 0, 0], ["Cu", "4i", 0, 0, 0.215], ["Cu", "8l", 0, 0.2572, 0.3953], ["Ge", "4j", 0.5, 0, 0.3556]], "relaxed_in": "r²SCAN", "starting_structure": "a calculated one from the Alexandria database"}, "ground_state": {"method": "r²SCAN", "program": "our DFT code", "energy_above_hull_meV_per_atom": 109, "magnetic_order": "none"}, "run_times": {"this_property": ["Our DFT code, r²SCAN single point with Bader charges (9 atoms, 768 k-points): 35 s on 4 vCPUs (AMD EPYC)."]}}